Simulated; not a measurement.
{"material": "amorphous Hf₅₇Al₃₆Zr₇ oxide", "nominal_atomic_percent": {"Al": 12.77, "Hf": 20.21, "O": 64.54, "Zr": 2.48}, "how_its_cells_were_made": "The learned potential PET-MAD-S 1.6 cooled 6 melts of about 102 atoms (starting temperature 3900 to 4500 K) at 86 to 99 K/ps, with its pressure corrected to DFT's, to 45% of their starting temperature, and then to 300 K in a few ps. VASP, in r²SCAN+rVV10 without spin, then relaxed each glass's atoms and volume at 0 K. Springs kept the hot anions from pairing. So fast a quench leaves more disorder than a real glass has, and the composition may really crystallise or unmix.", "cell": "Number 4 of 6. One cell's values scatter about the glass's.", "atoms_in_the_cell": {"Al": 14, "Hf": 21, "O": 67, "Zr": 2}, "structure": {"method": "A learned potential's quench, last relaxed in r²SCAN+rVV10 by our DFT code.", "cubic_cell_side_angstrom": 10.87, "positions_angstrom": {"Al": [[8.19, 9.06, 1.77], [4.94, 10.27, 2.35], [10.76, 5.29, 7.76], [8.08, 6.13, 7.37], [5.78, 8.05, 1.27], [10.74, 3.08, 3.27], [10.21, 9.94, 10.42], [7.64, 10.14, 8.46], [10.19, 4.27, 0.14], [1.38, 5.28, 1.64], [9.79, 8.26, 8.16], [4.18, 1.53, 6.8], [0.83, 6.97, 10.01], [5.7, 7.44, 8.83]], "Hf": [[3.68, 6.06, 10.44], [4.4, 3.01, 0.85], [8.76, 8.83, 5.24], [2.85, 7.0, 7.29], [5.08, 4.85, 6.72], [0.73, 1.72, 0.59], [1.23, 2.39, 5.93], [8.8, 1.25, 5.9], [0.79, 7.02, 4.71], [5.06, 7.79, 4.71], [7.24, 5.48, 10.67], [2.56, 9.77, 5.01], [2.41, 3.65, 8.58], [6.42, 2.16, 8.91], [2.55, 9.37, 10.84], [10.82, 10.37, 2.93], [1.04, 10.65, 7.84], [5.48, 5.17, 2.98], [4.29, 9.77, 7.96], [8.43, 4.21, 5.12], [9.06, 6.3, 2.75]], "O": [[9.66, 4.47, 3.51], [7.22, 3.87, 9.61], [0.45, 3.73, 1.61], [10.59, 9.39, 7.12], [2.06, 5.94, 9.03], [9.72, 2.51, 0.1], [4.84, 5.89, 8.45], [1.16, 10.45, 1.01], [4.04, 10.69, 6.15], [9.63, 6.89, 4.75], [2.83, 7.59, 5.09], [5.79, 4.69, 0.99], [4.67, 1.07, 2.35], [1.4, 0.35, 5.93], [4.3, 9.48, 3.82], [2.79, 10.52, 9.22], [0.36, 5.76, 0.27], [0.85, 3.86, 7.26], [3.76, 8.02, 9.13], [5.16, 7.13, 2.65], [9.36, 5.08, 6.76], [10.4, 6.76, 8.78], [4.87, 5.71, 4.83], [9.43, 10.69, 4.46], [3.11, 5.18, 1.34], [7.4, 5.39, 3.57], [3.8, 4.03, 10.0], [4.83, 7.86, 6.79], [6.93, 8.4, 4.74], [5.47, 1.88, 10.6], [8.0, 10.39, 6.72], [8.55, 7.77, 7.0], [9.48, 10.05, 1.13], [0.92, 6.48, 6.65], [9.98, 4.31, 9.19], [0.62, 8.79, 9.84], [8.84, 5.16, 0.95], [6.54, 9.6, 1.93], [0.7, 8.96, 4.31], [0.62, 6.25, 2.89], [2.0, 0.14, 3.47], [4.28, 9.25, 1.01], [5.24, 0.68, 8.06], [9.23, 8.5, 3.06], [4.47, 3.48, 2.93], [10.54, 1.37, 7.28], [2.59, 1.88, 7.68], [3.11, 4.99, 6.82], [10.86, 0.53, 9.67], [2.26, 7.41, 0.29], [8.17, 2.48, 7.45], [10.16, 2.63, 5.07], [2.58, 2.19, 1.29], [6.17, 9.16, 8.73], [7.56, 2.49, 4.9], [8.94, 9.25, 9.35], [7.89, 0.82, 9.3], [3.4, 2.23, 5.35], [1.19, 2.91, 9.88], [1.49, 3.12, 4.0], [10.66, 1.44, 2.51], [2.35, 9.07, 7.13], [6.98, 5.32, 6.29], [5.15, 3.0, 7.34], [5.54, 7.03, 10.68], [7.32, 6.55, 8.9], [7.63, 7.41, 1.29]], "Zr": [[3.13, 1.92, 3.38], [9.62, 2.29, 8.92]]}}, "density": {"method": "The volume that VASP's r²SCAN+rVV10 gave after the learned potential's quench.", "known_error": "It was 4% from the measured density (root mean square) in 45 oxide glasses and dense films.", "g_per_cm3": 6.96}, "thermal_conductivity": {"method": "Calculated by the harmonic theory of Allen and Feldman, in r²SCAN+rVV10 without spin, by our plane-wave PAW DFT code. That relaxed the cell's atoms again at its volume, to 0.003 eV/Å, and found its force constants by perturbation theory, at 500 eV and Γ. They were interpolated to 4×4×4 wavevectors, with the long-ranged forces of the Born charges. A mode's diffusivity sums its couplings to the others by the heat flux, and we gave that sum's delta function a Gaussian's standard deviation of 1.2 meV, which is four spacings of the lower half of the modes. The modes have Bose–Einstein statistics, and the structure is frozen at every temperature. Anharmonicity, the long free paths of sound waves, any electrons' heat and a film's interfaces are left out.", "known_error": "It usually reads low, and it failed its check on films. For about 55 bulk oxide glasses at room temperature, it gave a median 0.8 of the measured value, and 0.65 to 1.1 for eight in ten. About a quarter of those were measured as diffusivities, which we multiplied by our own heat capacities. For 19 oxide and nitride films the median was 0.8 too, but that range was 0.5 to 1.6, and it predicted the changes between one laboratory's films no better than assuming none. In–Zn and In–Ga–Zn oxides read 0.45 to 0.75, and no oxide of Hf or Zr could be checked. Other temperatures are nearly unchecked, and the cold values can be much lower still, as Si₃N₄'s was at 100 K.", "cautions": ["Some of these results are doubtful; see the notes after them."], "at_300_k_w_per_m_k": 0.842, "along_x_y_and_z_at_300_k_w_per_m_k": [0.778, 0.867, 0.882], "by_temperature_w_per_m_k": {"100 K": 0.386, "150 K": 0.545, "200 K": 0.673, "250 K": 0.77, "300 K": 0.842, "400 K": 0.936, "500 K": 0.99, "600 K": 1.02}, "notes_on_the_results": {"cautions": ["In this cell, some interpolated modes away from Γ are imaginary, and are left out."]}}, "dielectric_response": {"method": "Perturbation theory in r²SCAN+rVV10 by our DFT code, on a shifted 2×2×2 mesh, with the ions' part from the harmonic modes at Γ. One soft mode can dominate that part in a cell.", "known_error": "These weren't themselves checked against measurements. In 356 oxide cells both constants were a median 2% above those of a method in VASP, whose static constant erred by about 25% against measured oxides. That one was 1.6 to 1.8 times too high for five of nine films with much La or Zr, and only 0.4 to 0.6 of the four highest measured constants, those of Nb₂O₅, SrTa₂O₆, LaLuO₃ and a bismuth borate.", "electronic_dielectric_constant": 3.71, "static_dielectric_constant": 16.0, "mean_born_charges_e": {"Al": 2.93, "Hf": 4.75, "O": -2.25, "Zr": 4.91}}, "run_times": ["r²SCAN+rVV10 relaxation, perturbation theory with a field and Allen–Feldman sums in our DFT code (104 atoms): 508 s on 16 vCPUs (AMD EPYC)."]}